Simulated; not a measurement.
{"formula": "La2Ir9B6", "space_group": "P6/mmm", "property": "relaxed structure and formation energy", "method": {"name": "r²SCAN", "program": "our DFT code", "known_error": "On alloys and other crystals with few anions or none in our tests, it missed measured formation enthalpies by 0.05 eV per atom and volumes by 1.5% on average. Its competing phases and elements may have used any of our builds. Put on one zero, their energies agreed within 0.13 meV per atom in nine of ten, but about one magnetic run in fifty ended in another state."}, "notes": ["A learned potential took the relaxation's first steps, and DFT finished it. No distortion of lower symmetry was looked for, except any that an order of spins or orbitals brings, so the crystal may be unstable against one.", "The values with spin–orbit coupling rest on a further run, with no atom moved. All the others leave it out. In our tests on six compounds, our DFT code and VASP differed by 0.01 eV per atom on average in the coupling's effect on the formation energy.", "The hull is built from a list of measured and predicted phases of these elements, in the same method. Most of those were relaxed by a learned potential and then loosely by DFT, which in a few left the potential's cell as it was.", "In our tests the cohesive energies of 22 transition metals missed by 0.4 eV per atom on average, and a compound carries its elements' errors in proportion.", "The states at the Fermi level are averaged over about 0.1 eV.", "A label such as Ir1 counts that element's sites, in the structure's order.", "The formation energy is relative to double hcp La, fcc Ir and α-rhombohedral B.", "Our list of phases has no other structure of this formula, so none was compared."], "values": {"formation_energy_eV_per_atom": -0.662, "energy_above_hull_meV_per_atom": 0, "cohesive_energy_eV_per_atom": 7.08, "band_gap_eV": 0.0, "states_at_fermi_level_per_eV_per_atom": 0.22, "unenhanced_sommerfeld_coefficient_mJ_per_K2_per_mol_of_atoms": 0.51, "density_g_per_cm3": 14.29, "volume_Å3_per_atom": 14.17, "magnetic_order": "none", "formation_energy_with_spin_orbit_eV_per_atom": -0.64, "band_gap_with_spin_orbit_eV": 0.0, "states_at_fermi_level_with_spin_orbit_per_eV_per_atom": 0.2, "dimensions_of_bonding": 3, "is_polar": false, "nearest_neighbours_Å": {"Ir–B": 2.16, "La–Ir": 3.06}, "neighbours": {"La": "12 Ir (6 at 3.06 and 6 at 3.35 Å), 6 B at 3.30 Å and 1 La at 3.53 Å", "Ir1": "4 B at 2.18 Å, 6 Ir (4 at 2.85 and 2 at 2.89 Å) and 4 La at 3.35 Å", "Ir2": "4 B (2 at 2.16 and 2 at 2.20 Å), 6 Ir (1 at 2.80, 4 at 2.85 and 1 at 2.89 Å) and 2 La at 3.06 Å", "B1": "6 Ir at 2.16 Å", "B2": "6 Ir (3 at 2.18 and 3 at 2.20 Å) and 3 La at 3.30 Å"}, "lowest_mixture_of_other_formulas": [{"formula": "LaIr4B4", "space_group": "P-1", "share_of_atoms": 0.529, "formation_energy_eV_per_atom": -0.649, "structure_is_from": "our own calculations"}, {"formula": "La2Ir5B4", "space_group": "Fmmm", "share_of_atoms": 0.324, "formation_energy_eV_per_atom": -0.805, "structure_is_by_analogy": true}, {"formula": "Ir", "share_of_atoms": 0.147}], "energy_above_that_mixture_meV_per_atom": -58}, "structure": {"cell": {"a": 5.692, "c": 8.584}, "sites": [["La", "2e", 0, 0, 0.2054], ["Ir", "3f", 0.5, 0, 0], ["Ir", "6i", 0.5, 0, 0.3372], ["B", "2d", "1/3", "2/3", 0.5], ["B", "4h", "1/3", "2/3", 0.1672]], "relaxed_in": "r²SCAN", "before_relaxation": {"source": "a calculated one from the Alexandria database", "space_group": "P6/mmm", "cell": {"a": 5.732, "c": 8.63}, "sites": [["La", "2e", 0, 0, 0.2062], ["Ir", "3f", 0.5, 0, 0], ["Ir", "6i", 0.5, 0, 0.3369], ["B", "2d", "1/3", "2/3", 0.5], ["B", "4h", "1/3", "2/3", 0.1669]]}}, "notes_on_the_results": {"notes": ["The LaIr₄B₄ in the mixture lies 10 meV per atom below a measured form, which is in space group P4_2/n (COD 1511751).", "The relaxed crystal is itself among the listed phases, one from Alexandria.", "No lower state came from starting with parallel spins."]}, "run_times": {"relaxation_and_ground_state": ["The learned potential PET-MAD, first guess at the structure, which DFT may not use (17 atoms): 16 s on 4 vCPUs (AMD EPYC).", "Our DFT code, r²SCAN single point, 5 runs (17 atoms): from 11 s (144 k-points, light settings) to 25 s (486 k-points) on 4 vCPUs (AMD EPYC), summing to 88 s.", "Our DFT code, r²SCAN relaxation, 2 runs (17 atoms): 8 s (245 k-points, 5 steps) and 15 s (486 k-points, 4 steps) on 16 vCPUs (AMD EPYC).", "Our DFT code, r²SCAN single point with band energies (17 atoms, 245 k-points, bands at 95 k-points): 12 s on 16 vCPUs (AMD EPYC).", "Our DFT code, r²SCAN single point with density of states (17 atoms, 100 k-points, 800-point k-mesh for the density of states): 10 s on 16 vCPUs (AMD EPYC).", "Our DFT code, r²SCAN+SOC single point with density of states (17 atoms, 100 k-points, 800-point k-mesh for the density of states): 26 s on 16 vCPUs (AMD EPYC).", "Together these used 26 vCPU-minutes."]}}